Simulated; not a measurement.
{"formula": "Ba3SiS5", "space_group": "Pnma", "property": "infrared spectrum", "method": {"name": "r²SCAN+rVV10, from the harmonic vibrations at Γ and the Born charges, with the response to a field in r²SCAN", "program": "dft", "known_error": "In our tests of r²SCAN on 200 measured infrared and Raman lines of 41 crystals, half of the frequencies were within 1.6% and nine in ten within 7%, soft ones worst, but no intensity was compared with a measurement."}, "notes": ["By symmetry, the optical modes are 16Ag + 11B1g + 16B2g + 11B3g, seen in Raman spectra alone; 15B1u + 10B2u + 15B3u, seen in infrared spectra alone; and 11Au, seen in neither.", "Only a few kinds of bond are examined in naming a mode's motion, so it may also stretch others.", "The lines are at their harmonic, transverse frequencies. Stability away from Γ wasn't calculated. Intensities are areas, averaged over directions and for a mole of the formula as it's written. A relative one has the largest as 100, and is null where symmetry forbids the line. Brackets give the direction of the field that is absorbed. Only the main shares of the kinetic energy are given.", "The remaining notes are on the crystal's structure and ground state.", "The gap in r²SCAN+rVV10 is typically 20 to 30% too narrow, by our tests."], "values": {"infrared_active_lines": 40, "strongest_line_cm-1": 549, "its_intensity_km_per_mol": 665, "total_intensity_km_per_mol": 3479, "highest_polar_longitudinal_frequency_cm-1": 577, "lines": [{"frequency_cm-1": 47, "symmetry": "Ag", "relative_intensity": null, "raman_active": true, "kinetic_energy": "Ba 92%"}, {"frequency_cm-1": 50, "symmetry": "Au", "relative_intensity": null, "raman_active": false, "kinetic_energy": "Ba 90%"}, {"frequency_cm-1": 54, "symmetry": "B1g", "relative_intensity": null, "raman_active": true, "kinetic_energy": "Ba 97%"}, {"frequency_cm-1": 55, "symmetry": "B3g", "relative_intensity": null, "raman_active": true, "kinetic_energy": "Ba 73%, S 24%"}, {"frequency_cm-1": 59, "symmetry": "B2g", "relative_intensity": null, "raman_active": true, "kinetic_energy": "Ba 90%"}, {"frequency_cm-1": 60, "symmetry": "B3g", "relative_intensity": null, "raman_active": true, "kinetic_energy": "Ba 74%, S 25%"}, {"frequency_cm-1": 62, "symmetry": "B3u (∥ a)", "relative_intensity": 0, "raman_active": false, "kinetic_energy": "Ba 67%, S 27%"}, {"frequency_cm-1": 66, "symmetry": "Ag", "relative_intensity": null, "raman_active": true, "kinetic_energy": "Ba 84%"}, {"frequency_cm-1": 66, "symmetry": "B1u (∥ c)", "relative_intensity": 0, "raman_active": false, "kinetic_energy": "Ba 94%"}, {"frequency_cm-1": 67, "symmetry": "B2u (∥ b)", "relative_intensity": 0, "raman_active": false, "kinetic_energy": "Ba 82%, S 18%"}, {"frequency_cm-1": 68, "symmetry": "B2g", "relative_intensity": null, "raman_active": true, "kinetic_energy": "Ba 79%, S 19%"}, {"frequency_cm-1": 68, "symmetry": "Au", "relative_intensity": null, "raman_active": false, "kinetic_energy": "Ba 86%"}, {"frequency_cm-1": 70, "symmetry": "Au", "relative_intensity": null, "raman_active": false, "kinetic_energy": "Ba 85%"}, {"frequency_cm-1": 72, "symmetry": "B1g", "relative_intensity": null, "raman_active": true, "kinetic_energy": "Ba 82%, S 16%"}, {"frequency_cm-1": 72, "symmetry": "B3g", "relative_intensity": null, "raman_active": true, "kinetic_energy": "Ba 88%"}, {"frequency_cm-1": 73, "symmetry": "B1u (∥ c)", "relative_intensity": 5, "raman_active": false, "kinetic_energy": "Ba 82%"}, {"frequency_cm-1": 74, "symmetry": "Ag", "relative_intensity": null, "raman_active": true, "kinetic_energy": "Ba 87%"}, {"frequency_cm-1": 77, "symmetry": "B2u (∥ b)", "relative_intensity": 0, "raman_active": false, "kinetic_energy": "Ba 92%"}, {"frequency_cm-1": 78, "symmetry": "B2u (∥ b)", "relative_intensity": 3, "raman_active": false, "kinetic_energy": "Ba 89%"}, {"frequency_cm-1": 78, "symmetry": "Ag", "relative_intensity": null, "raman_active": true, "kinetic_energy": "Ba 65%, S 28%"}, {"frequency_cm-1": 79, "symmetry": "B3u (∥ a)", "relative_intensity": 2, "raman_active": false, "kinetic_energy": "Ba 92%"}, {"frequency_cm-1": 80, "symmetry": "Au", "relative_intensity": null, "raman_active": false, "kinetic_energy": "Ba 95%"}, {"frequency_cm-1": 81, "symmetry": "B1g", "relative_intensity": null, "raman_active": true, "kinetic_energy": "Ba 98%"}, {"frequency_cm-1": 84, "symmetry": "Ag", "relative_intensity": null, "raman_active": true, "kinetic_energy": "Ba 92%"}, {"frequency_cm-1": 84, "symmetry": "B2g", "relative_intensity": null, "raman_active": true, "kinetic_energy": "Ba 92%"}, {"frequency_cm-1": 86, "symmetry": "B1u (∥ c)", "relative_intensity": 0, "raman_active": false, "kinetic_energy": "Ba 96%"}, {"frequency_cm-1": 93, "symmetry": "B1g", "relative_intensity": null, "raman_active": true, "kinetic_energy": "Ba 82%"}, {"frequency_cm-1": 97, "symmetry": "B1u (∥ c)", "relative_intensity": 2, "raman_active": false, "kinetic_energy": "Ba 86%"}, {"frequency_cm-1": 97, "symmetry": "B3u (∥ a)", "relative_intensity": 0, "raman_active": false, "kinetic_energy": "Ba 84%"}, {"frequency_cm-1": 98, "symmetry": "B3g", "relative_intensity": null, "raman_active": true, "kinetic_energy": "Ba 87%"}, {"frequency_cm-1": 99, "symmetry": "B2g", "relative_intensity": null, "raman_active": true, "kinetic_energy": "Ba 87%"}, {"frequency_cm-1": 110, "symmetry": "B2g", "relative_intensity": null, "raman_active": true, "kinetic_energy": "Ba 83%"}, {"frequency_cm-1": 111, "symmetry": "B3u (∥ a)", "relative_intensity": 30, "raman_active": false, "kinetic_energy": "S 50%, Ba 40%"}, {"frequency_cm-1": 112, "symmetry": "Au", "relative_intensity": null, "raman_active": false, "kinetic_energy": "S 94%", "motion": "turns SiS₄ groups"}, {"frequency_cm-1": 114, "symmetry": "B3g", "relative_intensity": null, "raman_active": true, "kinetic_energy": "S 82%, Ba 18%"}, {"frequency_cm-1": 118, "symmetry": "Ag", "relative_intensity": null, "raman_active": true, "kinetic_energy": "S 52%, Ba 39%"}, {"frequency_cm-1": 119, "symmetry": "B3u (∥ a)", "relative_intensity": 11, "raman_active": false, "kinetic_energy": "Ba 82%, S 17%"}, {"frequency_cm-1": 119, "symmetry": "B1g", "relative_intensity": null, "raman_active": true, "kinetic_energy": "S 86%", "motion": "turns SiS₄ groups"}, {"frequency_cm-1": 123, "symmetry": "B2u (∥ b)", "relative_intensity": 15, "raman_active": false, "kinetic_energy": "S 83%, Ba 15%"}, {"frequency_cm-1": 125, "symmetry": "B1u (∥ c)", "relative_intensity": 31, "raman_active": false, "kinetic_energy": "S 67%, Ba 24%"}, {"frequency_cm-1": 127, "symmetry": "B3g", "relative_intensity": null, "raman_active": true, "kinetic_energy": "S 75%, Ba 25%", "motion": "turns SiS₄ groups"}, {"frequency_cm-1": 128, "symmetry": "B3u (∥ a)", "relative_intensity": 0, "raman_active": false, "kinetic_energy": "S 48%, Ba 46%"}, {"frequency_cm-1": 129, "symmetry": "B2g", "relative_intensity": null, "raman_active": true, "kinetic_energy": "S 63%, Ba 27%"}, {"frequency_cm-1": 133, "symmetry": "B2u (∥ b)", "relative_intensity": 0, "raman_active": false, "kinetic_energy": "S 95%", "motion": "turns SiS₄ groups"}, {"frequency_cm-1": 134, "symmetry": "Au", "relative_intensity": null, "raman_active": false, "kinetic_energy": "S 86%", "motion": "turns SiS₄ groups"}, {"frequency_cm-1": 134, "symmetry": "B1g", "relative_intensity": null, "raman_active": true, "kinetic_energy": "S 94%", "motion": "turns SiS₄ groups"}, {"frequency_cm-1": 135, "symmetry": "Ag", "relative_intensity": null, "raman_active": true, "kinetic_energy": "S 70%, Ba 23%"}, {"frequency_cm-1": 137, "symmetry": "B1u (∥ c)", "relative_intensity": 24, "raman_active": false, "kinetic_energy": "S 66%, Ba 23%", "motion": "shifts SiS₄ groups"}, {"frequency_cm-1": 139, "symmetry": "B3g", "relative_intensity": null, "raman_active": true, "kinetic_energy": "S 77%, Ba 22%"}, {"frequency_cm-1": 140, "symmetry": "B2u (∥ b)", "relative_intensity": 50, "raman_active": false, "kinetic_energy": "S 76%, Ba 22%"}, {"frequency_cm-1": 144, "symmetry": "Ag", "relative_intensity": null, "raman_active": true, "kinetic_energy": "S 96%", "motion": "turns SiS₄ groups"}, {"frequency_cm-1": 144, "symmetry": "B2g", "relative_intensity": null, "raman_active": true, "kinetic_energy": "S 69%, Ba 19%", "motion": "shifts SiS₄ groups"}, {"frequency_cm-1": 145, "symmetry": "B1g", "relative_intensity": null, "raman_active": true, "kinetic_energy": "S 84%"}, {"frequency_cm-1": 148, "symmetry": "B3u (∥ a)", "relative_intensity": 5, "raman_active": false, "kinetic_energy": "S 87%"}, {"frequency_cm-1": 151, "symmetry": "Au", "relative_intensity": null, "raman_active": false, "kinetic_energy": "S 93%"}, {"frequency_cm-1": 154, "symmetry": "Ag", "relative_intensity": null, "raman_active": true, "kinetic_energy": "S 88%"}, {"frequency_cm-1": 156, "symmetry": "B3u (∥ a)", "relative_intensity": 10, "raman_active": false, "kinetic_energy": "S 95%"}, {"frequency_cm-1": 156, "symmetry": "B1u (∥ c)", "relative_intensity": 22, "raman_active": false, "kinetic_energy": "S 95%"}, {"frequency_cm-1": 159, "symmetry": "B2g", "relative_intensity": null, "raman_active": true, "kinetic_energy": "S 84%", "motion": "turns SiS₄ groups"}, {"frequency_cm-1": 160, "symmetry": "B1u (∥ c)", "relative_intensity": 0, "raman_active": false, "kinetic_energy": "S 79%", "motion": "turns SiS₄ groups"}, {"frequency_cm-1": 166, "symmetry": "B3g", "relative_intensity": null, "raman_active": true, "kinetic_energy": "S 83%", "motion": "shifts SiS₄ groups"}, {"frequency_cm-1": 167, "symmetry": "B2u (∥ b)", "relative_intensity": 26, "raman_active": false, "kinetic_energy": "S 71%, Ba 23%"}, {"frequency_cm-1": 169, "symmetry": "Au", "relative_intensity": null, "raman_active": false, "kinetic_energy": "S 75%, Ba 19%"}, {"frequency_cm-1": 173, "symmetry": "B2g", "relative_intensity": null, "raman_active": true, "kinetic_energy": "S 90%"}, {"frequency_cm-1": 177, "symmetry": "B1g", "relative_intensity": null, "raman_active": true, "kinetic_energy": "S 84%"}, {"frequency_cm-1": 182, "symmetry": "Ag", "relative_intensity": null, "raman_active": true, "kinetic_energy": "S 93%"}, {"frequency_cm-1": 186, "symmetry": "B1u (∥ c)", "relative_intensity": 1, "raman_active": false, "kinetic_energy": "S 91%"}, {"frequency_cm-1": 190, "symmetry": "B3u (∥ a)", "relative_intensity": 19, "raman_active": false, "kinetic_energy": "S 96%"}, {"frequency_cm-1": 196, "symmetry": "B2g", "relative_intensity": null, "raman_active": true, "kinetic_energy": "S 97%", "motion": "bends SiS₄ groups"}, {"frequency_cm-1": 198, "symmetry": "B2u (∥ b)", "relative_intensity": 0, "raman_active": false, "kinetic_energy": "S 99%", "motion": "bends SiS₄ groups"}, {"frequency_cm-1": 202, "symmetry": "B1g", "relative_intensity": null, "raman_active": true, "kinetic_energy": "S 97%", "motion": "bends SiS₄ groups"}, {"frequency_cm-1": 209, "symmetry": "B3g", "relative_intensity": null, "raman_active": true, "kinetic_energy": "S 97%", "motion": "bends SiS₄ groups"}, {"frequency_cm-1": 210, "symmetry": "B1u (∥ c)", "relative_intensity": 0, "raman_active": false, "kinetic_energy": "S 97%", "motion": "bends SiS₄ groups"}, {"frequency_cm-1": 210, "symmetry": "Ag", "relative_intensity": null, "raman_active": true, "kinetic_energy": "S 96%", "motion": "bends SiS₄ groups"}, {"frequency_cm-1": 211, "symmetry": "Au", "relative_intensity": null, "raman_active": false, "kinetic_energy": "S 98%", "motion": "bends SiS₄ groups"}, {"frequency_cm-1": 214, "symmetry": "B2g", "relative_intensity": null, "raman_active": true, "kinetic_energy": "S 93%"}, {"frequency_cm-1": 218, "symmetry": "B3u (∥ a)", "relative_intensity": 1, "raman_active": false, "kinetic_energy": "S 93%", "motion": "bends SiS₄ groups"}, {"frequency_cm-1": 250, "symmetry": "B2g", "relative_intensity": null, "raman_active": true, "kinetic_energy": "S 84%", "motion": "bends SiS₄ groups"}, {"frequency_cm-1": 254, "symmetry": "Ag", "relative_intensity": null, "raman_active": true, "kinetic_energy": "S 80%, Si 19%", "motion": "bends SiS₄ groups"}, {"frequency_cm-1": 254, "symmetry": "B3u (∥ a)", "relative_intensity": 9, "raman_active": false, "kinetic_energy": "S 80%, Si 19%", "motion": "bends SiS₄ groups"}, {"frequency_cm-1": 256, "symmetry": "B1u (∥ c)", "relative_intensity": 0, "raman_active": false, "kinetic_energy": "S 88%", "motion": "bends SiS₄ groups"}, {"frequency_cm-1": 257, "symmetry": "Ag", "relative_intensity": null, "raman_active": true, "kinetic_energy": "S 81%, Si 18%", "motion": "bends SiS₄ groups"}, {"frequency_cm-1": 258, "symmetry": "B2u (∥ b)", "relative_intensity": 3, "raman_active": false, "kinetic_energy": "S 78%, Si 19%", "motion": "bends SiS₄ groups"}, {"frequency_cm-1": 260, "symmetry": "B1u (∥ c)", "relative_intensity": 5, "raman_active": false, "kinetic_energy": "S 80%, Si 19%", "motion": "bends SiS₄ groups"}, {"frequency_cm-1": 263, "symmetry": "Au", "relative_intensity": null, "raman_active": false, "kinetic_energy": "S 80%, Si 18%", "motion": "bends SiS₄ groups"}, {"frequency_cm-1": 264, "symmetry": "B2g", "relative_intensity": null, "raman_active": true, "kinetic_energy": "S 85%", "motion": "bends SiS₄ groups"}, {"frequency_cm-1": 265, "symmetry": "B3u (∥ a)", "relative_intensity": 0, "raman_active": false, "kinetic_energy": "S 83%, Si 16%", "motion": "bends SiS₄ groups"}, {"frequency_cm-1": 266, "symmetry": "B3g", "relative_intensity": null, "raman_active": true, "kinetic_energy": "S 79%, Si 18%", "motion": "bends SiS₄ groups"}, {"frequency_cm-1": 272, "symmetry": "B1g", "relative_intensity": null, "raman_active": true, "kinetic_energy": "S 83%", "motion": "bends SiS₄ groups"}, {"frequency_cm-1": 418, "symmetry": "B3u (∥ a)", "relative_intensity": 2, "raman_active": false, "kinetic_energy": "S 98%", "motion": "stretches Si–S symmetrically"}, {"frequency_cm-1": 421, "symmetry": "B1u (∥ c)", "relative_intensity": 0, "raman_active": false, "kinetic_energy": "S 99%", "motion": "stretches Si–S symmetrically"}, {"frequency_cm-1": 421, "symmetry": "Ag", "relative_intensity": null, "raman_active": true, "kinetic_energy": "S 97%", "motion": "stretches Si–S symmetrically"}, {"frequency_cm-1": 423, "symmetry": "B2g", "relative_intensity": null, "raman_active": true, "kinetic_energy": "S 98%", "motion": "stretches Si–S symmetrically"}, {"frequency_cm-1": 517, "symmetry": "B3u (∥ a)", "relative_intensity": 72, "raman_active": false, "kinetic_energy": "Si 60%, S 40%", "motion": "stretches Si–S antisymmetrically"}, {"frequency_cm-1": 518, "symmetry": "Ag", "relative_intensity": null, "raman_active": true, "kinetic_energy": "Si 59%, S 41%", "motion": "stretches Si–S antisymmetrically"}, {"frequency_cm-1": 525, "symmetry": "B1u (∥ c)", "relative_intensity": 7, "raman_active": false, "kinetic_energy": "Si 62%, S 37%", "motion": "stretches Si–S antisymmetrically"}, {"frequency_cm-1": 538, "symmetry": "B2g", "relative_intensity": null, "raman_active": true, "kinetic_energy": "Si 61%, S 39%", "motion": "stretches Si–S antisymmetrically"}, {"frequency_cm-1": 540, "symmetry": "Ag", "relative_intensity": null, "raman_active": true, "kinetic_energy": "Si 61%, S 38%", "motion": "stretches Si–S antisymmetrically"}, {"frequency_cm-1": 542, "symmetry": "B2g", "relative_intensity": null, "raman_active": true, "kinetic_energy": "Si 61%, S 39%", "motion": "stretches Si–S antisymmetrically"}, {"frequency_cm-1": 548, "symmetry": "B1u (∥ c)", "relative_intensity": 62, "raman_active": false, "kinetic_energy": "Si 61%, S 39%", "motion": "stretches Si–S antisymmetrically"}, {"frequency_cm-1": 548, "symmetry": "B3u (∥ a)", "relative_intensity": 4, "raman_active": false, "kinetic_energy": "Si 61%, S 38%", "motion": "stretches Si–S antisymmetrically"}, {"frequency_cm-1": 549, "symmetry": "B2u (∥ b)", "relative_intensity": 100, "raman_active": false, "kinetic_energy": "Si 64%, S 36%", "motion": "stretches Si–S antisymmetrically"}, {"frequency_cm-1": 550, "symmetry": "Au", "relative_intensity": null, "raman_active": false, "kinetic_energy": "Si 65%, S 35%", "motion": "stretches Si–S antisymmetrically"}, {"frequency_cm-1": 563, "symmetry": "B1g", "relative_intensity": null, "raman_active": true, "kinetic_energy": "Si 63%, S 37%", "motion": "stretches Si–S antisymmetrically"}, {"frequency_cm-1": 564, "symmetry": "B3g", "relative_intensity": null, "raman_active": true, "kinetic_energy": "Si 64%, S 36%", "motion": "stretches Si–S antisymmetrically"}]}, "structure": {"cell": {"a": 11.941, "b": 9.478, "c": 8.545}, "sites": [["Ba", "4c", 0.0225, 0.25, 0.1128], ["Ba", "8d", 0.1815, 0.0193, 0.5763], ["Si", "4c", 0.4024, 0.25, 0.8062], ["S", "4c", 0.2266, 0.25, 0.8497], ["S", "4c", 0.2664, 0.25, 0.3178], ["S", "4c", 0.4946, 0.25, 0.0161], ["S", "8d", 0.0554, 0.5644, 0.1851]], "relaxed_in": "r²SCAN+rVV10", "starting_structure": "a measured one from the Crystallography Open Database"}, "ground_state": {"method": "r²SCAN+rVV10", "program": "dft", "energy_above_hull_meV_per_atom": 0, "magnetic_order": "none"}, "notes_on_the_results": {"notes": ["The Born charges, as means over directions and each element's atoms, are 2.68 for Ba, 2.73 for Si and −2.16 for S. A line's dipole needn't follow from the mean Born charges, since their principal values run from −2.89 to −1.62 for S."]}, "run_times": {"this_property": ["r²SCAN+rVV10 finite-difference Γ-point phonons with their ground state (36 atoms, 12 k-points): 5.0 min on 16 vCPUs (AMD EPYC).", "r²SCAN DFPT permittivity and Born charges with their ground state (36 atoms, 12 k-points, further k-points of its own for the field's response): 47 s on 16 vCPUs (AMD EPYC).", "Together these used 93 vCPU-minutes."]}}